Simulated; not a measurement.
{"formula": "Ba3Al2P4", "space_group": "Pnma", "property": "dielectric response", "method": {"name": "r²SCAN perturbation theory for the field, and r²SCAN+rVV10 finite displacements for the vibrations, at 0 K", "program": "dft", "known_error": "In our tests against measurements, in r²SCAN, electronic permittivities of main-group and closed-shell compounds were typically 4% too high (65 crystals), and static ones under 20 were 4% off (85, mostly measured at room temperature)."}, "notes": ["The indices and the reflectance, at normal incidence, hold well below the gap and above the vibrations, and the polarisability is by Clausius and Mossotti's relation. A single permittivity is a mean over directions, and the single index and the reflectance follow from the mean electronic permittivity. The principal indices are listed lowest first, and the birefringence is their spread.", "Tensors have x along a and y in the plane of a and b, and a Born tensor is that of the atom at its site's listed position, with a row for each direction of the field. An element's sites are numbered in the structure's order.", "The listed frequencies are harmonic, at Γ and transverse, with each degenerate set given once. Stability away from Γ wasn't calculated.", "The remaining notes are on the crystal's structure and ground state.", "The gap in r²SCAN+rVV10 is typically 20 to 30% too narrow, by our tests."], "structure": {"cell": {"a": 7.264, "b": 11.532, "c": 11.602}, "sites": [["Ba", "4c", 0.0963, 0.25, 0.2341], ["Ba", "8d", 0.0784, 0.0772, 0.8614], ["Al", "8d", 0.0582, 0.125, 0.536], ["P", "4c", 0.3074, 0.25, 0.4721], ["P", "4c", 0.4096, 0.25, 0.8308], ["P", "8d", 0.1531, 0.5568, 0.6128]], "relaxed_in": "r²SCAN+rVV10", "starting_structure": "a calculated one from the Materials Project"}, "values": {"static_permittivity": 17.6, "electronic_permittivity": 7.83, "ionic_permittivity": 9.8, "refractive_index": 2.8, "principal_refractive_indices": [2.765, 2.774, 2.851], "birefringence": 0.086, "reflectance_below_the_gap": 0.224, "electronic_polarisability_Å3_per_formula_unit": 40.3, "static_permittivity_tensor": [[17.5, 0, 0], [0, 19.4, 0], [0, 0, 16.0]], "electronic_permittivity_tensor": [[7.7, 0, 0], [0, 8.13, 0], [0, 0, 7.65]], "born_charges_e": [{"site": "Ba1", "mean": 2.74, "tensor": [[2.46, 0, -0.08], [0, 2.63, 0], [-0.32, 0, 3.15]]}, {"site": "Ba2", "mean": 2.69, "tensor": [[3.0, 0, 0.08], [0.05, 2.41, -0.2], [0.15, -0.21, 2.67]]}, {"site": "Al", "mean": 2.16, "tensor": [[1.75, 0.2, 0.04], [0.35, 2.98, 0.4], [0, 0.31, 1.75]]}, {"site": "P1", "mean": -3.2, "tensor": [[-3.5, 0, 0.37], [0, -3.21, 0], [0.35, 0, -2.9]]}, {"site": "P2", "mean": -3.02, "tensor": [[-2.79, 0, -0.2], [0, -3.38, 0], [-0.31, 0, -2.89]]}, {"site": "P3", "mean": -3.11, "tensor": [[-2.83, -0.06, -0.48], [0.09, -3.41, -0.16], [-0.44, -0.23, -3.09]]}], "infrared_active_frequencies_cm-1": [58, 60, 69, 70, 73, 76, 82, 88, 90, 98, 100, 113, 130, 135, 136, 140, 145, 161, 194, 195, 206, 207, 216, 216, 221, 229, 235, 272, 312, 312, 316, 337, 355, 360, 384, 392, 412, 419, 438], "permittivity_that_each_adds": [0.77, 0.02, 0.06, 0.08, 0.01, 0.1, 0.34, 0.01, 0.02, 1.46, 0.11, 0.22, 2.06, 0.25, 0.25, 1.5, 0.03, 0.06, 0.06, 0.2, 0.0, 0.0, 0.02, 0.0, 0.01, 0.06, 0.06, 0.11, 0.45, 0.09, 0.0, 0.21, 0.09, 0.43, 0.36, 0.25, 0.02, 0.0, 0.01], "other_optical_frequencies_cm-1": [46, 49, 57, 58, 58, 62, 62, 65, 66, 66, 73, 79, 80, 82, 87, 87, 89, 95, 96, 97, 103, 104, 107, 134, 145, 150, 151, 155, 156, 158, 162, 162, 164, 176, 177, 178, 183, 199, 204, 205, 212, 224, 238, 243, 258, 259, 270, 289, 293, 298, 302, 304, 305, 306, 338, 338, 338, 340, 343, 379, 382, 384, 386, 395, 425, 432], "highest_polar_longitudinal_frequency_cm-1": 439}, "ground_state": {"method": "r²SCAN+rVV10", "program": "dft", "energy_above_hull_meV_per_atom": 0, "magnetic_order": "none"}, "notes_on_the_results": {"notes": ["Of the 9.80 that the ions add to the mean permittivity, 2.06 comes from the vibration at 130 cm⁻¹ (kinetic energy 55% P, 31% Ba and 15% Al), 1.50 from that at 140 cm⁻¹ (51% P, 27% Ba and 23% Al) and 1.46 from that at 98 cm⁻¹ (49% P, 34% Ba and 17% Al). The lowest vibration that adds 0.1 or more is at 58 cm⁻¹ (86% Ba), and adds 0.77. The polar vibrations' mean frequency, weighted by what each adds and taken over inverse squares, is 112 cm⁻¹.", "The lowest optical vibration's kinetic energy is 96% Ba, and the highest one's 64% Al and 35% P.", "The structure's symmetry forbids piezoelectricity.", "The remaining notes are on the crystal's structure and ground state.", "An estimate puts this formula's other structure higher. It rests on a stored DFT result in the DFT code's r²SCAN, shifted by a fit to the scale of the DFT code's r²SCAN+rVV10. Only the shift depends on a structure that a learned potential relaxed."]}, "run_times": {"this_property": ["r²SCAN+rVV10 finite-difference Γ-point phonons with their ground state (36 atoms, 16 k-points): 4.9 min on 16 vCPUs (AMD EPYC).", "r²SCAN DFPT permittivity and Born charges with their ground state (36 atoms, 16 k-points, further k-points of its own for the field's response): 91 s on 16 vCPUs (AMD EPYC).", "Together these used 1.7 vCPU-hours."]}}